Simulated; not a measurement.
{"formula": "Mn2Fe3W(PO4)6", "space_group": "R3", "property": "refractive index and optical absorption", "method": {"name": "r²SCAN+U by independent particles, moved to HSE06's gap, without excitons, local fields, phonons or spin–orbit coupling", "program": "dft", "known_error": "We have no test on magnets, and in our tests on 54 other crystals with direct gaps over 1.2 eV, it missed the refractive index measured below the gap by 3% on average."}, "notes": ["Those differ slightly, which adds to the error of any difference between the runs, and can by itself fail a check.", "In a magnet one shift for all transitions is crude, and those within an ion's own shell, which colour many such crystals, are missing. If p, d or f levels of W form a band edge, spin–orbit coupling mixes them, which can brighten a weak or forbidden transition, though not one that parity forbids, and can shrink the spread between polarisations.", "Spin–orbit coupling, which is left out, may change the gap and this spectrum.", "The onsets share the error of HSE06's gap. In our tests on 44 magnetic insulators of 3d metals, HSE06 missed the measured gap, mostly an edge of absorption, by 0.7 eV on average, and was usually too wide.", "Coordinates of k are in the reciprocal axes of the conventional cell.", "The remaining notes are on the crystal's structure and ground state.", "The gap in r²SCAN+U may be too narrow, but a U on Mo or W can also open a gap in a crystal that is really a metal.", "The magnetic orders were compared without spin–orbit coupling, which is strong on W, and can change which is lowest.", "r²SCAN+U can choose the wrong magnetic order, or give one to a crystal that really has none."], "caution": "Some of these results are doubtful; see the notes after them.", "structure": {"cell": {"a": 8.617, "c": 20.95}, "sites": [["Mn", "3a", 0, 0, -0.0011], ["Mn", "3a", 0, 0, 0.4965], ["Fe", "3a", 0, 0, 0.1414], ["Fe", "3a", 0, 0, 0.3507], ["Fe", "3a", 0, 0, 0.6407], ["W", "3a", 0, 0, 0.8514], ["P", "9b", 0.0043, 0.711, 0.2452], ["P", "9b", 0.0373, 0.3694, 0.4107], ["O", "9b", 0.0056, 0.1958, 0.806], ["O", "9b", 0.0145, 0.8327, 0.9146], ["O", "9b", 0.0224, 0.1862, 0.4197], ["O", "9b", 0.1394, 0.6697, 0.8515], ["O", "9b", 0.14, 0.6739, 0.9726], ["O", "9b", 0.1424, 0.4692, 0.3526], ["O", "9b", 0.1675, 0.6854, 0.2405], ["O", "9b", 0.1672, 0.4815, 0.74]], "relaxed_in": "r²SCAN+U (U = 1.7 eV on Mn, 2.5 eV on Fe and 3 eV on W)", "starting_structure": "a calculated one from the Materials Project"}, "values": {"refractive_index_at_long_wavelengths": 1.87, "electronic_permittivity": 3.49, "refractive_index_at_589_nm": 1.99, "refractive_index_at_589_nm_by_polarisation": {"across c": 1.94, "along c": 2.09}, "birefringence_at_long_wavelengths": 0.036, "birefringence_at_589_nm": 0.143, "abbe_number": null, "onset_of_direct_absorption_at_1_per_μm_eV": 2.23, "onset_above_band_gap_eV": 0.22, "onset_of_direct_absorption_at_10_per_μm_eV": 3.39, "direct_absorption_at_589_nm_per_μm": 0.68, "efficiency_of_an_ideal_solar_cell_0.5_μm_thick_by_direct_absorption_percent": 14.4}, "ground_state": {"method": "r²SCAN+U", "program": "dft", "energy_above_hull_meV_per_atom": 15, "magnetic_order": "ferrimagnetic"}, "notes_on_the_results": {"notes": ["Every transition is moved up by 0.11 eV, which makes the least direct gap 2.02 eV, as in HSE06. That is also its band gap, to within 0.02 eV.", "The transition across r²SCAN+U's least direct gap, at the zone-boundary point k = (0, 0.5, 1), is forbidden or nearly so: its Kane energy 2|p|²/m is under 0.01 eV. No transition at that point up to 3.0 eV higher has a mean Kane energy of 1 eV.", "Some polarisation reaches 1 per μm at 2.10 eV, and at 2.52 eV all of them do, a spread of 0.41 eV. By axis, it is first reached at 2.52 eV across c and 2.10 eV along c. In between, the strongest absorption falls back to 0.26 per μm, at 2.38 eV.", "Up to 9 eV, the mean ε₂, smoothed by 0.1 eV, has peaks of 0.34 at 2.3 eV and 2.4 at 3.7 eV.", "Light of 589 nm lies above the direct gap, so the index there is the real part of a complex one, which we haven't tested and which can change fast with the wavelength. The mean index rises by 0.0634 from 656 to 486 nm, for an Abbe number of 15.6, which doesn't count, since the crystal absorbs at or near those wavelengths.", "Sunlight (AM1.5G) offers 14.5 mA/cm² above the band gap of 2.00 eV, of which a film 500 nm thick on a mirror, with no reflection at its front, absorbs 9.3. With only the radiative loss of a perfect absorber with that gap, a film's efficiency would be 14.4%.", "HSE06 can hold up moments and open a false gap in a compound of a 4d or 5d metal that is really a metal, as many ruthenates and molybdates are."]}, "run_times": {"this_property": ["HSE06 single point with band energies (36 atoms, 16 k-points, bands at 3 k-points, spin-polarised): 1.8 min on 16 vCPUs (AMD EPYC).", "PBEsol+U single point, 2 runs (36 atoms, 9 k-points, spin-polarised): 13 to 19 s each on 4 vCPUs.", "PBEsol+U search for the lowest filling of the orbitals (36 atoms, 9 k-points, spin-polarised, light settings): 4.4 min on 4 vCPUs (Intel Xeon Platinum 8259CL).", "HSE06 single point with band energies (36 atoms, 16 k-points, bands at 3 k-points, spin-polarised): 6.1 min on 16 vCPUs (Intel Xeon).", "r²SCAN+U single point with independent-particle optics (36 atoms, 98 k-points, 265 bands, k·p interpolation between the k-points, spin-polarised): 2.5 min on 16 vCPUs (AMD EPYC).", "r²SCAN+U single point with independent-particle optics (36 atoms, 98 k-points, 1 k-point for the optics, 80 empty bands, spin-polarised): 2.5 min on 16 vCPUs (AMD EPYC).", "Together these used 3.8 vCPU-hours."]}}